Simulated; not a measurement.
{"material": "amorphous Nb₂Si₂O₉ on 4H-SiC", "family": "amorphous insulators on GaN and silicon carbide", "design": {"channel": "4H-SiC", "host": "Nb", "guest": "Si", "share": 0.5, "nitrogen": 0}, "what": "one cell of amorphous Nb₂Si₂O₉", "formula": "Nb16O72Si16", "method": "Quenched from the melt with the learned potential PET-MAD, which also gave the vibrations, and relaxed with its cell in r²SCAN (our DFT code). The gap with vibrations is from one snapshot, so its difference from the gap at rest is noisy. A gap is at Γ. It passes over one filled level for every 20 anions, and up to as many empty ones that are spread over fewer than ten atoms. Our DFT code is version 0.2.0, and VASP is version 6.6.1, in our patched build r10. PET-MAD gives forces in two ways, as the gradient of its energy and by a quicker direct prediction, which needn't agree with it. This cell was quenched with the gradient, and the glasses in the method's own check against measurements with the direct forces. The optical permittivity is from r²SCAN in VASP.", "check_against_measurements": {"summary": "Barriers for holes were compared with 18 photoemission values from three groups, mostly of simple oxides on GaN. A change of insulator within one group's values was 0.63 eV off, against 1.03 eV for predicting no change, but among the metal oxides alone it was hardly better than predicting no change. Barriers for electrons failed the same check (1.6 eV off, no better than no change), and oxynitrides, the interface's own dipole and the other properties are unchecked.", "properties": {"barrier for holes": {"bar": "missed, with an error in a change of 0.63 eV, where 0.5 was allowed and predicting no change gives 1.03", "least_change_taken_as_resolved": "0.65 eV"}}, "failed": {"barrier for electrons": "an error in a change of 1.63 eV, against a bar of 0.50 and 1.60 for predicting no change"}}, "known_limit": "Against 12 measured cases on GaN and SiC, ten of this method's conduction edges were within about 0.8 eV, as often high as low. MgO's was about 3 eV too low, and that of an oxide of Al and Ti 1.5 eV too high. So a change in the barrier for electrons between insulators was no better than predicting none.", "caveats": ["By our own rule, a cell is partly crystallised if its cations' strongest Bragg peak is over half a perfect crystal's. Glassy ones have 0.15 to 0.4 of it, and some lie between.", "The hybrid's gaps of these glasses can miss those of real films by about 2 eV either way. Silica's is 9.9 eV against a measured 8.9 (Afanas'ev and Stesmans, 2000), and MgO's barriers on GaN are 2.3 eV for holes and 0.1 for electrons, against a measured 1.2 and 2.8 (Supardan and colleagues, 2019)."], "quench_ps": 13.8, "partly_crystallised": false, "density_g_cm3": 3.022, "optical_permittivity_zz": 2.972, "gap_ev": {"r2scan": 3.813, "hse06": 4.873, "dielectric_dependent_pbe0": 6.45, "dielectric_dependent_pbe0_with_vibrations": 5.999}, "cations": {"Nb": {"anions_around": 5.125, "median_bond_angstrom": 1.926}, "Si": {"anions_around": 4.0, "median_bond_angstrom": 1.621}}, "largest_force_left_ev_angstrom": 0.048, "structure_from_learned_potential": {"lattice_angstrom": [[11.932, 0.0, 0.0], [0.0, 11.932, 0.0], [0.0, 0.0, 11.932]], "sites_fractional": [["O", 0.3813, 0.755, 0.9792], ["O", 0.4877, 0.8694, 0.5425], ["O", 0.313, 0.3367, 0.1413], ["O", 0.3941, 0.8953, 0.797], ["O", 0.716, 0.6279, 0.2963], ["O", 0.4086, 0.3086, 0.3462], ["O", 0.9236, 0.0803, 0.1946], ["O", 0.0247, 0.902, 0.1078], ["Si", 0.6123, 0.9168, 0.5707], ["O", 0.0595, 0.1151, 0.4886], ["Si", 0.7181, 0.2948, 0.8319], ["O", 0.5971, 0.0216, 0.6568], ["O", 0.5998, 0.7949, 0.0486], ["Si", 0.9394, 0.3941, 0.8121], ["Si", 0.1484, 0.8881, 0.5936], ["O", 0.5795, 0.3112, 0.2066], ["Nb", 0.4798, 0.6622, 0.043], ["O", 0.2956, 0.8675, 0.2828], ["O", 0.9334, 0.9391, 0.3567], ["O", 0.4541, 0.6574, 0.6029], ["Nb", 0.986, 0.1155, 0.357], ["Nb", 0.229, 0.7121, 0.3213], ["Si", 0.8433, 0.6733, 0.2823], ["O", 0.5802, 0.0243, 0.948], ["O", 0.0597, 0.3554, 0.7645], ["O", 0.0083, 0.2636, 0.3179], ["Nb", 0.2926, 0.7964, 0.8173], ["O", 0.6568, 0.3448, 0.4287], ["O", 0.8016, 0.9435, 0.0286], ["O", 0.0938, 0.7945, 0.3357], ["Nb", 0.6694, 0.8967, 0.9649], ["O", 0.7115, 0.8235, 0.8336], ["O", 0.9626, 0.4551, 0.9331], ["O", 0.3618, 0.1045, 0.2353], ["O", 0.696, 0.4281, 0.8528], ["O", 0.9119, 0.565, 0.2361], ["Nb", 0.0988, 0.7841, 0.0512], ["O", 0.2806, 0.5633, 0.2548], ["O", 0.34, 0.6442, 0.7918], ["Nb", 0.6977, 0.2732, 0.3021], ["O", 0.2267, 0.9414, 0.4916], ["O", 0.1994, 0.2477, 0.6439], ["O", 0.9833, 0.4664, 0.4196], ["Si", 0.0466, 0.5622, 0.9357], ["Si", 0.9532, 0.6101, 0.7103], ["Nb", 0.4883, 0.3828, 0.4512], ["Nb", 0.9681, 0.4184, 0.2708], ["O", 0.0965, 0.4331, 0.184], ["O", 0.1732, 0.8348, 0.9241], ["O", 0.3875, 0.4572, 0.5423], ["Si", 0.1638, 0.3721, 0.6798], ["O", 0.6593, 0.2421, 0.7231], ["Si", 0.7353, 0.7438, 0.7255], ["Si", 0.9847, 0.8249, 0.4122], ["O", 0.5591, 0.7222, 0.4106], ["O", 0.503, 0.2608, 0.5628], ["O", 0.1937, 0.7181, 0.1521], ["O", 0.1348, 0.44, 0.5679], ["O", 0.478, 0.1818, 0.8325], ["O", 0.5785, 0.5948, 0.9368], ["O", 0.1667, 0.5301, 0.9899], ["O", 0.671, 0.6255, 0.7406], ["Si", 0.7056, 0.0419, 0.3556], ["Nb", 0.387, 0.5365, 0.6883], ["O", 0.8673, 0.7146, 0.7211], ["O", 0.5351, 0.512, 0.3677], ["O", 0.6765, 0.9681, 0.4636], ["O", 0.8063, 0.1389, 0.375], ["O", 0.2073, 0.797, 0.6754], ["Nb", 0.2637, 0.0121, 0.3321], ["O", 0.8952, 0.7215, 0.4016], ["O", 0.6683, 0.2273, 0.9402], ["O", 0.6098, 0.1306, 0.3169], ["O", 0.8579, 0.7748, 0.1958], ["O", 0.0307, 0.8451, 0.5394], ["O", 0.8544, 0.2901, 0.8253], ["O", 0.0517, 0.6112, 0.8065], ["Si", 0.551, 0.1577, 0.944], ["O", 0.478, 0.1882, 0.0525], ["O", 0.0068, 0.6144, 0.5878], ["Nb", 0.52, 0.1586, 0.6792], ["O", 0.8231, 0.3471, 0.2384], ["Si", 0.5825, 0.6288, 0.3156], ["O", 0.6899, 0.8165, 0.621], ["O", 0.1523, 0.6092, 0.4227], ["O", 0.3719, 0.0968, 0.6511], ["O", 0.3401, 0.7263, 0.4343], ["O", 0.5148, 0.6565, 0.201], ["Si", 0.6185, 0.533, 0.824], ["Nb", 0.2292, 0.1075, 0.5834], ["Si", 0.0705, 0.5355, 0.4987], ["Nb", 0.2481, 0.4854, 0.1264], ["O", 0.1259, 0.0495, 0.2839], ["Nb", 0.8721, 0.9392, 0.1763], ["O", 0.2906, 0.1319, 0.4409], ["O", 0.2689, 0.4375, 0.7352], ["O", 0.5116, 0.4769, 0.7583], ["O", 0.7304, 0.9609, 0.2511], ["O", 0.8896, 0.49, 0.7277], ["Nb", 0.4261, 0.2405, 0.1932], ["O", 0.9987, 0.6689, 0.0069], ["Si", 0.458, 0.7435, 0.4982], ["O", 0.3823, 0.5363, 0.054], ["O", 0.1418, 0.002, 0.6698]]}, "structure_after_r2scan": {"lattice_angstrom": [[11.79, -0.245, -0.137], [-0.245, 11.969, 0.243], [-0.137, 0.243, 12.034]], "sites_fractional": [["O", 0.3767, 0.7308, 0.9709], ["O", 0.4891, 0.8627, 0.5375], ["O", 0.2988, 0.3303, 0.1447], ["O", 0.4008, 0.8775, 0.791], ["O", 0.7149, 0.6316, 0.2906], ["O", 0.4093, 0.3072, 0.341], ["O", 0.9293, 0.0854, 0.1904], ["O", 0.0131, 0.9146, 0.0836], ["Si", 0.6132, 0.9175, 0.5702], ["O", 0.061, 0.1101, 0.4853], ["Si", 0.7197, 0.2951, 0.8395], ["O", 0.595, 0.0199, 0.6529], ["O", 0.5977, 0.7916, 0.0332], ["Si", 0.9451, 0.3945, 0.8154], ["Si", 0.1416, 0.8881, 0.6], ["O", 0.577, 0.3144, 0.1992], ["Nb", 0.4828, 0.6493, 0.0413], ["O", 0.3003, 0.8723, 0.2957], ["O", 0.9318, 0.9407, 0.3533], ["O", 0.4664, 0.6463, 0.5962], ["Nb", 0.9878, 0.1173, 0.3531], ["Nb", 0.2238, 0.7188, 0.3209], ["Si", 0.8455, 0.6765, 0.2836], ["O", 0.571, 0.0247, 0.9472], ["O", 0.0623, 0.3536, 0.7675], ["O", 0.013, 0.2677, 0.32], ["Nb", 0.2924, 0.7814, 0.8168], ["O", 0.6567, 0.3414, 0.4217], ["O", 0.79, 0.9534, 0.0315], ["O", 0.0958, 0.8024, 0.3513], ["Nb", 0.6655, 0.9015, 0.954], ["O", 0.7287, 0.8332, 0.8319], ["O", 0.9725, 0.4553, 0.9331], ["O", 0.3625, 0.105, 0.2404], ["O", 0.7037, 0.4281, 0.8557], ["O", 0.9167, 0.5709, 0.2482], ["Nb", 0.0892, 0.7951, 0.0435], ["O", 0.2766, 0.5773, 0.2419], ["O", 0.3343, 0.6341, 0.7738], ["Nb", 0.6938, 0.2737, 0.2979], ["O", 0.2241, 0.943, 0.5008], ["O", 0.1857, 0.2455, 0.6359], ["O", 0.9761, 0.4547, 0.4331], ["Si", 0.0494, 0.5704, 0.9351], ["Si", 0.9584, 0.6135, 0.7073], ["Nb", 0.4888, 0.3787, 0.4489], ["Nb", 0.9679, 0.4222, 0.2797], ["O", 0.0919, 0.4384, 0.1856], ["O", 0.1781, 0.8317, 0.9216], ["O", 0.3921, 0.4449, 0.5431], ["Si", 0.1657, 0.3668, 0.682], ["O", 0.6622, 0.2408, 0.7305], ["Si", 0.7435, 0.7503, 0.7296], ["Si", 0.9812, 0.829, 0.4161], ["O", 0.5592, 0.7244, 0.4028], ["O", 0.5096, 0.255, 0.5614], ["O", 0.1785, 0.7449, 0.1588], ["O", 0.1434, 0.4535, 0.5786], ["O", 0.4741, 0.1826, 0.8302], ["O", 0.5858, 0.5827, 0.9466], ["O", 0.1715, 0.5484, 0.9954], ["O", 0.6752, 0.6325, 0.7538], ["Si", 0.7066, 0.0404, 0.3501], ["Nb", 0.3918, 0.5269, 0.685], ["O", 0.8742, 0.7164, 0.717], ["O", 0.5347, 0.5129, 0.3673], ["O", 0.6777, 0.9697, 0.4622], ["O", 0.8101, 0.1382, 0.3679], ["O", 0.1968, 0.7936, 0.6806], ["Nb", 0.2647, 0.0142, 0.3418], ["O", 0.8902, 0.7239, 0.4039], ["O", 0.6643, 0.2277, 0.947], ["O", 0.6093, 0.1275, 0.3111], ["O", 0.8665, 0.7789, 0.1947], ["O", 0.0195, 0.8506, 0.5441], ["O", 0.857, 0.2896, 0.8351], ["O", 0.0587, 0.618, 0.8051], ["Si", 0.5425, 0.1575, 0.9456], ["O", 0.4675, 0.188, 0.0497], ["O", 0.0091, 0.617, 0.5844], ["Nb", 0.5228, 0.1556, 0.6816], ["O", 0.8242, 0.3521, 0.2392], ["Si", 0.5811, 0.6317, 0.313], ["O", 0.6926, 0.8199, 0.6235], ["O", 0.141, 0.6018, 0.4082], ["O", 0.3676, 0.0987, 0.6575], ["O", 0.3376, 0.7158, 0.4361], ["O", 0.5115, 0.6594, 0.198], ["Si", 0.6243, 0.5316, 0.8324], ["Nb", 0.2252, 0.1076, 0.5847], ["Si", 0.067, 0.5343, 0.5009], ["Nb", 0.2449, 0.4843, 0.1287], ["O", 0.1276, 0.0508, 0.287], ["Nb", 0.8726, 0.9445, 0.1741], ["O", 0.2947, 0.1333, 0.4452], ["O", 0.2812, 0.4161, 0.7394], ["O", 0.5155, 0.476, 0.7653], ["O", 0.7301, 0.9611, 0.249], ["O", 0.8953, 0.4906, 0.7289], ["Nb", 0.4203, 0.2425, 0.1881], ["O", 0.9936, 0.6706, 0.0005], ["Si", 0.4616, 0.7371, 0.4934], ["O", 0.3898, 0.518, 0.0606], ["O", 0.1368, 0.9997, 0.6729]]}, "run_times": ["r²SCAN and HSE06 on the channel's crystal in our DFT code (8 atoms): 8 s on 16 vCPUs (Intel Xeon).", "melt and quench of the insulator on the channel with PET-MAD, 10 runs (284 atoms): 735 to 2,336 s each on 16 vCPUs (AMD EPYC, Intel Xeon).", "r²SCAN relaxation of the stack in our DFT code, 10 runs (380 atoms): 230 to 624 s each on 16 vCPUs (AMD EPYC, Intel Xeon).", "melt, quench and vibrations of the glass with PET-MAD, on its energy's gradient, 6 runs (104 atoms): 1,958 to 2,135 s each on 4 vCPUs (Intel Xeon).", "r²SCAN relaxation of the glass in our DFT code, 6 runs (104 atoms): 126 to 1,464 s each on 16 vCPUs (AMD EPYC, Intel Xeon).", "levels of the glass in our DFT code, once with HSE06 and twice with dielectric-dependent PBE0, 6 runs (104 atoms): 241 to 674 s each on 16 vCPUs (AMD EPYC, Intel Xeon)."]}